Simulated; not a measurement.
{"formula": "HfP2O6F2", "space_group": "P-3m1", "property": "Seebeck coefficient against doping and temperature", "of": {"carriers": "holes"}, "method": {"name": "Boltzmann equation at a constant relaxation time, on HSE06's bands with spin–orbit coupling, as our own script fitted them to its levels and r²SCAN's", "program": "The DFT code and BoltzTraP2 26.3.1", "known_error": "In our only tests with gaps over 1 eV in r²SCAN, on three oxides and TiCoSb, whose gaps reach 2.2 eV, it fell short of all 14 measured coefficients, typically by a third."}, "notes": ["BoltzTraP2 interpolated the bands from 54 k-points that symmetry leaves distinct, and misses further points near the edges by about 1 meV.", "Each mass is that of one parabolic band with as many holes and the same conductivity or Seebeck coefficient.", "While one sign of carrier conducts, the coefficient depends on how the relaxation time changes with energy, and not on its length. The second set of values has scattering in proportion to the density of states, which in doped crystals missed measurements by more, nearly always falling short, and sometimes had the wrong sign.", "The highest power factor is sought among the dopings of 10¹⁷ to 10²¹ per cm³ that give the coefficient the carriers' own sign, and leave the Fermi level within 0.5 eV of the gap.", "Doping only moves the Fermi level in the static crystal's bands, which is crude at 10²¹ per cm³. Phonon drag and polarons are left out, and whether the crystal can be so doped or so heated isn't calculated.", "The remaining notes are on the crystal's structure and ground state.", "The gap in r²SCAN+rVV10 is typically 20 to 30% too narrow, by our tests."], "caution": "Some of these results are doubtful; see the notes after them.", "structure": {"cell": {"a": 5.431, "c": 5.721}, "sites": [["Hf", "1a", 0, 0, 0], ["P", "2d", "1/3", "2/3", 0.275], ["O", "6i", 0.1788, 0.8212, 0.2051], ["F", "2d", "1/3", "2/3", 0.5457]], "relaxed_in": "r²SCAN+rVV10", "starting_structure": "a calculated one, made by putting other elements into a structure from the Materials Project or the Crystallography Open Database and relaxing it with the learned potential PET-OMat"}, "values": {"net_doping_per_cm3": [1e+18, 1e+19, 1e+20, 1e+21], "seebeck_coefficient_microvolt_per_K": {"300 K": [648, 450, 254, 75], "600 K": [713, 515, 317, 124], "900 K": [749, 551, 353, 157]}, "seebeck_coefficient_with_scattering_by_density_of_states_microvolt_per_K": {"300 K": [614, 417, 227, 64], "600 K": [691, 492, 295, 104], "900 K": [724, 525, 327, 129]}, "seebeck_coefficient_by_axis_microvolt_per_K": {"a": {"300 K": [649, 451, 255, 75], "600 K": [714, 515, 317, 124], "900 K": [750, 551, 353, 157]}, "c": {"300 K": [576, 377, 180, 11], "600 K": [637, 438, 240, 51], "900 K": [686, 488, 291, 112]}}, "conductivity_over_relaxation_time_1e18_per_ohm_m_s": {"300 K": [0.012, 0.12, 1.2, 11], "600 K": [0.011, 0.11, 1.1, 10], "900 K": [0.0097, 0.097, 0.96, 8.7]}, "conductivity_over_relaxation_time_by_axis_1e18_per_ohm_m_s": {"a": {"300 K": [0.018, 0.18, 1.8, 16], "600 K": [0.016, 0.16, 1.6, 15], "900 K": [0.014, 0.14, 1.4, 13]}, "c": {"300 K": [0.00054, 0.0054, 0.047, 0.16], "600 K": [0.00027, 0.0027, 0.025, 0.13], "900 K": [0.00017, 0.0017, 0.016, 0.1]}}, "fermi_level_below_the_valence_band_top_eV": {"300 K": [-0.13, -0.07, -0.01, 0.1], "600 K": [-0.32, -0.2, -0.07, 0.09], "900 K": [-0.52, -0.34, -0.16, 0.05]}, "conductivity_mass_in_electron_masses": {"300 K": [2.3, 2.3, 2.4, 2.6], "600 K": [2.6, 2.6, 2.6, 2.8], "900 K": [2.9, 2.9, 2.9, 3.2]}, "seebeck_mass_in_electron_masses": {"300 K": [3.3, 3.3, 3.2, 2.6], "600 K": [2.7, 2.7, 2.7, 2.3], "900 K": [2.4, 2.4, 2.4, 2.2]}, "highest_power_factor_over_relaxation_time_1e10_W_per_m_K2_s": {"300 K": 9.4, "600 K": 17, "900 K": 22}, "doping_at_that_power_factor_per_cm3": {"300 K": 3e+20, "600 K": 5e+20, "900 K": 7e+20}, "seebeck_coefficient_at_that_power_factor_microvolt_per_K": {"300 K": 165, "600 K": 174, "900 K": 182}, "gap_of_these_bands_eV": 6.69}, "ground_state": {"method": "r²SCAN+rVV10", "program": "dft", "energy_above_hull_meV_per_atom": 0, "magnetic_order": "none"}, "notes_on_the_results": {"notes": ["The bands are r²SCAN's, corrected by a fit to HSE06's own levels at 53 k-points. Near the edges the fit misses a point that is left out of it by about 1 meV, on average.", "The bands have a gap of 6.69 eV, against a gap of 5.46 eV in r²SCAN with spin–orbit coupling.", "Within 0.3 eV of their top, the valence bands have maxima at Γ (one valley).", "The values without an axis are for grains of all orientations side by side. It can conduct under 5% as well along c as it does at best, so the coefficient there is of little use."]}, "run_times": {"this_property": ["r²SCAN single point, 2 runs (11 atoms): 6 s (72 k-points) and 9 s (336 k-points) on 4 vCPUs (AMD EPYC).", "r²SCAN single point with band energies, 2 runs (11 atoms, 72 k-points): 6 s (bands at 4 k-points) and 10 s (bands at 78 k-points) on 4 vCPUs (AMD EPYC).", "r²SCAN+SOC single point with band energies, 2 runs (11 atoms, 72 k-points): 8 s (bands at 32 k-points) and 10 s (bands at 42 k-points) on 16 vCPUs (AMD EPYC).", "r²SCAN+SOC single point with band energies (11 atoms, 72 k-points, bands at 7 k-points): 15 s on 4 vCPUs (AMD EPYC).", "Gaussian-process model of a hybrid's correction to the bands, 3 runs: 1 s each on 4 vCPUs (Intel Xeon), summing to 3 s.", "HSE06+SOC single point with band energies, 2 runs (11 atoms, 3×3×3 k-mesh, light settings): 75 s (bands at 20 k-points) and 1.8 min (bands at 26 k-points) on 16 vCPUs (AMD EPYC).", "BoltzTraP2, band interpolation and Boltzmann transport (11 atoms, 9 bands, 54 irreducible k-points): 5 s on 4 vCPUs (Intel Xeon).", "BoltzTraP2, band interpolation and search for valleys (11 atoms, 9 bands, 54 irreducible k-points): 2 s on 4 vCPUs (Intel Xeon).", "Together these used 57 vCPU-minutes."]}}